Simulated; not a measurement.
{"formula": "Hf3GeO8", "space_group": "P-43m", "property": "point defect", "of": {"defect": "Cl on O's site", "site": ["O", "4e", 0.2043, 0.2043, 0.2043]}, "method": {"name": "r²SCAN supercell at one k-point, searched from several starting structures in PBEsol, corrected for its size, and set against HSE06's band edges", "program": "VASP 6.6.1, with our DFT code for the band edges and the permittivity, and pydefect 0.10.1 for the correction", "known_error": "Twenty donors' levels were 0.15 eV from measured ones on average, but the seven deeper than 0.1 eV were 0.4 off and the worst 1.4; formation energies were 0.5 eV off for Schottky and Frenkel pairs, nearly all in halides, and a like calculation of neutral oxygen vacancies was 0.8 eV off."}, "notes": ["The remaining notes are on the crystal's structure and ground state.", "The gap in r²SCAN is typically 20 to 30% too narrow, by our tests."], "caution": "Some of these results are doubtful; see the notes after them.", "values": {"host_band_gap_eV": 6.1, "stable_charges": [1], "further_charges_may_be_stable": true, "transition_levels": [], "formation_energy_with_fermi_level_at_valence_band_top_eV": {"+1": -0.57}, "formation_energy_with_fermi_level_in_mid_gap_eV": 2.48, "growth_for_these_energies": {"favours_the_defect": "most", "chemical_potentials_from_elements_at_0_K_eV": {"Cl": -1.37, "O": -2.78}, "in_equilibrium_with": ["the phases into which the crystal would decompose, in its place", "elemental Ge", "solid HfO₂ from the Materials Project", "solid HfGeO₄ from the Materials Project", "solid GeCl₄ from the Materials Project"]}}, "structure": {"cell": {"a": 5.036}, "sites": [["Hf", "3c", 0, 0.5, 0.5], ["Ge", "1a", 0, 0, 0], ["O", "4e", 0.2043, 0.2043, 0.2043], ["O", "4e", 0.6997, 0.6997, 0.6997]], "relaxed_in": "r²SCAN", "starting_structure": "a calculated one from the Alexandria database"}, "ground_state": {"method": "r²SCAN", "program": "our DFT code", "energy_above_hull_meV_per_atom": 13, "magnetic_order": "none"}, "notes_on_the_results": {"notes": ["Charges from +1 to −1 were calculated, in a supercell of 96 atoms whose images lie 10.1 Å apart. There, at one mean-value k-point, away from Γ, VASP relaxed eleven defect structures with PBEsol, and then, with r²SCAN, the best at each charge that the defect held. A relaxation stops, often at its first step in the second functional, once it is predicted to gain under 4 meV more in the first or 8 meV in the second, and that gain is counted. One that runs out of steps may have up to 50 meV left. The size correction (after Kumagai and Oba) uses a static permittivity of 19.7. Of two sites it is on the one that is lowest at a charge of +1, by 0.93 eV in PBEsol. Its other charges were started only there, and on another site its levels may differ.", "Aligned by the mean electrostatic potential, HSE06's valence-band top lies 0.74 eV below r²SCAN's, and its conduction-band bottom 0.50 eV above r²SCAN's, whose gap is 4.86 eV with the supercell's settings. These values leave out spin–orbit coupling, which hardly changes the ground state's gap. Unless it is said below, a deep level stays put while those edges move, so its depth changes by that edge's shift.", "At a charge of +1, it has 1 Ge at 2.26 Å, 3 Hf at 2.56 Å and 6 O at 2.65 to 2.71 Å, where O had 1 Ge at 1.78 Å, 3 Hf at 2.34 Å and 6 O at 2.59 to 2.63 Å. At a charge of −1, it has 1 Ge at 2.39 Å, 3 Hf at 2.44 Å and 6 O at 2.61 to 2.69 Å, where O had 1 Ge at 1.78 Å, 3 Hf at 2.34 Å and 6 O at 2.59 to 2.63 Å.", "These energies put the crystal 13 meV per atom above its competing phases of other formulas, which is within the functional's error, so it is taken as level with them, which narrows the chemical potentials' range or fixes them.", "The following capture's numbers are only for information, and aren't settled, since the energy of one of its two charges isn't. At a charge of 0 the defect can capture a hole from the valence-band top, which frees 5.52 eV. The atoms then move, by 1.2 amu^½ Å in mass-weighted distance, and give 0.74 eV to phonons, so the emission peaks at 4.78 eV. Of that relaxation, 0.31 eV is the correction for the cell's size, mostly for the ions' polarisation beyond it. The motion and its forces are only those within the cell. By the forces that set off that motion, the phonons' mean energy is 75 meV, and so the Huang–Rhys factor is 10.0. That makes the band 0.55 eV wide at half its height in the cold, and 0.59 eV at 300 K. The two states' parabolas cross 7.7 eV up, which is the classical barrier to capture without light. Any error in HSE06's gap passes into these energies. This capture is at the level (+1/0), 5.52 eV above the valence-band top and 0.59 eV below the conduction-band bottom. That isn't among the levels above, since the state at a charge of 0 misses being stable by 0.08 eV where it comes nearest. In that state the electron traps itself. 67% of its orbital is on one Hf. The Hf's 7 bonds to O, of 2.02 to 2.29 Å, lengthen by between 0.03 and 0.09 Å, and its bond to Cl, of 2.56 Å, hardly changes.", "At a charge of −1, but for the move of the conduction-band bottom to HSE06's, electrons are bound hardly more deeply than in the perfect crystal, if at all, and may lie on the host. So that charge isn't counted. Whether a charge more negative than +1 is stable isn't known, since that turns on an energy that this method can't give.", "These numbers aren't settled, and are only for information. With the Fermi level at the valence-band top, the formation energy came out at 4.95 eV at a charge of 0 and 10.30 eV at −1. Counted from the valence-band top, the runs put the level (+1/−1) at 5.44 eV.", "Cl₂ and O₂ are taken as no richer than at 1000 K and 1 bar, and all else is at 0 K. With the Fermi level less than 0.57 eV above the valence-band top its energy is below zero, so it would form until it had pushed the Fermi level back. The supercell's shape and volume were held, and the strain around this Cl reaches its images, so the formation energies may be too high or too low.", "Only the nearest neighbours are listed, so longer bonds may be left out. HSE06 often makes so wide a gap too narrow, by a few tenths of an eV or, in the widest, by over 2 eV, so levels may lie further from one edge or both than is given, and one just inside the true gap may be missed. The edges' error also passes into the formation energies of charged states, and of those with a shallow or localised carrier.", "Another form of this crystal is 1 meV per atom lower, so this one may be unstable to a distortion that this supercell can't hold."]}, "run_times": {"this_property": ["Our DFT code, r²SCAN single point (12 atoms, 5×5×5 k-mesh): 7 s on 4 vCPUs (AMD EPYC).", "Our DFT code, HSE06 single point with band energies (12 atoms, 54 k-points, bands at 1 k-point): 20 s on 16 vCPUs (AMD EPYC).", "Our DFT code, r²SCAN single point with band energies (12 atoms, 128 k-points, bands at 4 k-points): 7 s on 4 vCPUs (AMD EPYC).", "Our DFT code, r²SCAN DFPT Γ-point phonons, permittivity and Born charges with their ground state (12 atoms, 5×5×5 k-mesh, further k-points of its own for the field's response): 22 s on 16 vCPUs (AMD EPYC).", "pydefect, finite-size charge corrections, 13 runs: 2 to 4 s each on 4 vCPUs (AMD EPYC), summing to 43 s.", "Its runs, timed or not, include those on the perfect crystal, and any on an element, but not those behind its hull of competing phases."]}}